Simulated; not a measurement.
{"formula": "LiV(PO4)F", "space_group": "P-1", "property": "band gap", "method": {"name": "HSE06, without phonons or spin–orbit coupling", "program": "dft", "known_error": "In our tests on seven magnetic oxides of Ti or V, HSE06's gap was 0.9 to 2.2 eV wider than the measured one."}, "notes": ["The least direct gap is taken within one spin.", "Excitations within a partly filled d shell can absorb light far below this gap.", "Coordinates of k are in the reciprocal axes of the conventional cell.", "The remaining notes are on the crystal's structure and ground state.", "r²SCAN+U can choose the wrong magnetic order, or give one to a crystal that really has none."], "caution": "The crystal's structure or ground state is in some doubt; see the notes after the results.", "values": {"band_gap_eV": 3.1, "gap_type": "indirect", "valence_top_at": "zone-boundary point k = (0.5, 0, 0)", "conduction_bottom_at": "zone-boundary point k = (0, 0.5, 0)", "least_direct_gap_eV": 3.21, "least_direct_gap_at": "zone-boundary point k = (0, 0, 0.5)", "sizes_of_the_largest_moments_within_atomic_spheres_μB": {"V": 1.56}}, "structure": {"cell": {"a": 5.157, "b": 5.307, "c": 7.282, "alpha": 106.8, "beta": 108.91, "gamma": 97.96}, "sites": [["Li", "2i", 0.268, 0.6173, 0.1886], ["V", "1a", 0, 0, 0], ["V", "1b", 0, 0, 0.5], ["P", "2i", 0.3217, 0.6403, 0.7648], ["O", "2i", 0.1236, 0.6623, 0.8878], ["O", "2i", 0.2487, 0.7847, 0.6096], ["O", "2i", 0.3101, 0.3405, 0.6581], ["O", "2i", 0.3685, 0.2424, 0.0782], ["F", "2i", 0.1357, 0.9297, 0.2649]], "relaxed_in": "r²SCAN+U (U = 1 eV on V)", "starting_structure": "a calculated one from the Materials Project"}, "ground_state": {"method": "r²SCAN+U", "program": "dft", "energy_above_hull_meV_per_atom": 0, "band_gap_eV": 1.37, "magnetic_order": "ferromagnetic", "kind_of_order_is_decided_in_this_method": false}, "notes_on_the_results": {"notes": ["Both edges belong to the majority spin.", "The remaining notes are on the crystal's structure and ground state.", "The magnetic order is undecided, since the lowest states are too close to rank with confidence.", "The gap depends on the order: in r²SCAN+U and on the same k-points, another state, with opposed spins and no net moment, has a gap that is 0.29 eV wider."]}, "run_times": {"this_property": ["HSE06 single point with band energies (16 atoms, 45 k-points, bands at 9 k-points, spin-polarised): 45 s on 16 vCPUs (AMD EPYC)."]}}